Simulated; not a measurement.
{"formula": "Cr7Al45", "space_group": "C2/m", "property": "surface energy and work function", "of": {"face": "(1 0 -1)", "termination": "Al, with 2 Al at 0.11 Å, Al at 0.24 Å and 2 Al at 0.58 Å beneath it as cut"}, "method": {"name": "r²SCAN on a slab", "program": "dft"}, "notes": ["The cut parts a slightly buckled plane of atoms, and a face that ends in the whole plane can have very different values.", "The cut breaks 39.9 Al–Al (2.65 to 3.00 Å) and 8.0 Cr–Al (2.45 to 2.65 Å) bonds per nm², for the two new faces together.", "The slab is bare and stoichiometric. A learned potential (PET-OMat) chose its cut and starting positions, from which r²SCAN relaxed it.", "The remaining notes are on the crystal's structure and ground state.", "r²SCAN puts the magnetic metals Cr, Fe and Co too low in energy beside many of their compounds, so one that has been made can seem unstable, most of all where that element is among its competing phases.", "r²SCAN can give a metal moments that are too large, or that the real one lacks, and can choose the wrong order."], "caution": "Some of these results are doubtful; see the notes after them.", "values": {"surface_energy_J_per_m2": null, "work_function_eV": null}, "structure": {"cell": {"a": 20.454, "b": 7.501, "c": 10.857, "beta": 107.5}, "sites": [["Cr", "2a", 0, 0, 0], ["Cr", "4i", 0.2506, 0, 0.2395], ["Cr", "8j", 0.085, 0.3275, 0.4176], ["Al", "2d", 0, 0.5, 0.5], ["Al", "4i", 0.0806, 0, 0.4406], ["Al", "4i", 0.0893, 0, 0.8453], ["Al", "4i", 0.1287, 0, 0.1131], ["Al", "4i", 0.2243, 0, 0.992], ["Al", "4i", 0.292, 0, 0.5136], ["Al", "4i", 0.3741, 0, 0.3668], ["Al", "4i", 0.3851, 0, 0.7718], ["Al", "4i", 0.4775, 0, 0.243], ["Al", "8j", 0.0362, 0.1882, 0.2055], ["Al", "8j", 0.0455, 0.1963, 0.6222], ["Al", "8j", 0.0689, 0.3162, 0.9906], ["Al", "8j", 0.1646, 0.3068, 0.8534], ["Al", "8j", 0.1812, 0.187, 0.3543], ["Al", "8j", 0.1899, 0.1869, 0.6177], ["Al", "8j", 0.2066, 0.3118, 0.1339]], "relaxed_in": "r²SCAN", "starting_structure": "a calculated one from the Materials Project", "slab": {"atoms": 104, "thickness_A": 10.6, "surface_cell": {"a": 7.5, "b": 20.07, "gamma": 90.0}}}, "ground_state": {"method": "r²SCAN", "program": "dft", "energy_above_hull_meV_per_atom": 20, "magnetic_order": "antiferromagnetic"}, "notes_on_the_results": {"notes": ["The slab, or the cell that it's set against, may not have kept the crystal's state of spins and orbitals. So its figures are unreliable, and none is given as a value."], "on_the_method": {"known_error": "None applies, since it gives no value."}}, "run_times": {"this_property": ["The learned potential PET-OMat, first guess at the structure, which DFT may not use (104 atoms): 8 s on 4 vCPUs (AMD EPYC).", "The learned potential PET-OMat, screening and relaxations of candidate slabs, 6 runs: from 8 s (at most 96 atoms) to 2.2 min (at most 200 atoms, 3 faces) on 16 vCPUs, summing to 5.5 min.", "r²SCAN relaxation in a fixed cell, 6 runs (104 atoms, spin-polarised, cell with vacuum): from 38 min (10 k-points, 4 steps) to 1.9 h (20 k-points, 5 steps) on 16 vCPUs, summing to 6.8 h.", "r²SCAN relaxation in a fixed cell (104 atoms, 20 k-points, spin-polarised, cell with vacuum, 6 steps): 6.6 h on 32 vCPUs (AMD EPYC).", "r²SCAN single point, 6 runs (104 atoms, spin-polarised, cell with vacuum): from 31 min (24 k-points) to 54 min (40 k-points) on 16 vCPUs (AMD EPYC), summing to 4.0 h.", "r²SCAN single point, 4 runs (104 atoms, spin-polarised): from 26 min (168 k-points) to 75 min (40 k-points, cell with vacuum) on 32 vCPUs (AMD EPYC), summing to 2.7 h.", "r²SCAN relaxation in a fixed cell, with its SCF unconverged (104 atoms, 20 k-points, spin-polarised, cell with vacuum, 2 steps): 1.8 h on 16 vCPUs (AMD EPYC).", "Together these used 499 vCPU-hours.", "These runs were for 7 cuts of its faces together."]}}